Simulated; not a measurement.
{"formula": "Pb5(PO4)3Cl", "space_group": "P6_3/m", "property": "relaxed structure and ground state", "method": {"name": "r²SCAN+D4", "program": "dft", "in_general": "The crystal is relaxed with density functional theory in a plane-wave PAW code, using r²SCAN+D4, with spin. That is r²SCAN, a meta-GGA functional, with the D4 correction for dispersion forces. DFT starts from a learned potential's guess (PET-MAD or PET-OMat) where that lies near the starting structure, and from the starting structure too where the guess goes far. A few collinear magnetic orders are tried wherever a moment survives, and the relaxation keeps the starting symmetry unless such an order lowers it. All this is at 0 K, for perfectly ordered crystals, without zero-point energy, spin–orbit coupling or a Hubbard U. D4 adds an attraction between pairs of atoms, whose strength goes by their elements, their numbers of neighbours and their estimated charges, and a term for triples. For many elements the pairs' strength can change abruptly with the number of neighbours, which put steps of up to 40 meV per atom in the energies of their measured crystals as we scaled the cells. Such steps turned up with Be, Na, Mg, K, Ca, Cr, Mn, Fe, Co, Ni, Rb, Sr, Tc, Ru, Pd, In, Sn, Cs, Ba, Eu, Re, Os, Tl and Pb, though seldom with some of them. Smaller ones, of up to about 7 meV per atom, also turned up with some of the other elements, most often Mo and W.", "caveats": ["Spin–orbit coupling, which is left out, may narrow this gap. In our tests on 186 insulators with lead, pooled over methods from PBE and r²SCAN to hybrids and G₀W₀, it took 0.3 eV off the gap in the median, and up to 1.4."]}, "notes": ["The dispersion term of r²SCAN+D4 can change abruptly with an atom's number of neighbours. As we scaled measured crystals' cells, this put steps of up to 13 meV per atom in the energies of some with Pb. We didn't check this crystal or its elements' references for such a step. One could make its cell and energy wrong."], "structure": {"cell": {"a": 10.026, "c": 7.317}, "sites": [["Pb", "4f", "1/3", "2/3", 0.0039], ["Pb", "6h", 0.2542, 0.0026, 0.25], ["P", "6h", 0.411, 0.378, 0.25], ["O", "6h", 0.1425, 0.6566, 0.25], ["O", "6h", 0.5261, 0.1171, 0.25], ["O", "12i", 0.0893, 0.3626, 0.5796], ["Cl", "2b", 0, 0, 0]], "relaxed_in": "r²SCAN+D4", "starting_structure": "a measured one from the Crystallography Open Database", "before_relaxation": {"space_group": "P6_3/m", "cell": {"a": 10.002, "c": 7.341}, "sites": [["Pb", "4f", "1/3", "2/3", 0.0048], ["Pb", "6h", 0.2547, 0.006, 0.25], ["P", "6h", 0.4104, 0.3785, 0.25], ["O", "6h", 0.1437, 0.6554, 0.25], ["O", "6h", 0.5248, 0.1154, 0.25], ["O", "12i", 0.0866, 0.3616, 0.5802], ["Cl", "2b", 0, 0, 0]]}}, "values": {"volume_Å3_per_atom": 15.16, "density_g_per_cm3": 7.07, "formation_energy_eV_per_atom": -2.087, "band_gap_eV": 3.79, "least_direct_gap_eV": 4.0, "magnetic_order": "none"}, "measured": ["Measured at an unlisted temperature: a = 10.002 Å and c = 7.341 Å (Mills et al., American Mineralogist 97, 415, 2012; COD 9016900). The relaxed volume is 0.1% larger. In the measured cell, the relaxed fractional coordinates put every atom within 0.04 Å of its measured place."], "notes_on_the_results": {"notes": ["Relaxed Pb₅(PO₄)₃Cl: space group P6_3/m, 42 atoms in the primitive cell, 15.16 Å³ per atom, 7.07 g/cm³", "Neighbours: Pb1 has 9 O (3 at 2.59, 3 at 2.66 and 3 at 2.86 Å). Pb2 has 5 O (1 at 2.37, 2 at 2.62 and 2 at 2.67 Å) and 2 Cl at 3.13 Å [1 more O at 3.07 Å]. P has 4 O (3 at 1.54 and 1 at 1.56 Å). O1 has 1 P at 1.54 Å and 2 Pb at 2.59 Å. O2 has 1 P at 1.56 Å and 3 Pb (1 at 2.37 and 2 at 2.66 Å). O3 has 1 P at 1.54 Å and 3 Pb (1 at 2.62, 1 at 2.67 and 1 at 2.86 Å). Cl has 6 Pb at 3.13 Å. The shortest Pb–P distance is 3.27 Å and Pb–Pb 3.60 Å.", "Formation energy: −2.087 eV per atom, from fcc Pb (space group Fm-3m), black P (space group Cmce; measured enthalpies usually start from red P or else from white P, which lies higher), O₂ molecules and Cl₂ molecules.", "Magnetism: no moments survive from a start with parallel spins.", "Band gap (r²SCAN+D4): 3.79 eV, indirect, from a point near k = (0, 0, 0.39) to Γ. The least direct gap is 4.00 eV, at a point near k = (0, 0, 0.09). Spin–orbit coupling, which is left out, may narrow this gap. In our tests on 186 insulators with lead, pooled over methods from PBE and r²SCAN to hybrids and G₀W₀, it took 0.3 eV off the gap in the median, and up to 1.4. Here k is in the reciprocal axes of the conventional cell."]}, "run_times": {"this_calculation": ["The learned potential PET-MAD, first guess at the structure, which DFT may not use (42 atoms): 20 s on 4 vCPUs (AMD EPYC).", "r²SCAN+D4 single point (42 atoms, 36 k-points, spin-polarised): 24 s on 16 vCPUs (AMD EPYC).", "r²SCAN+D4 relaxation, 2 runs (42 atoms): 18 s (80 k-points, 3 steps) and 24 s (36 k-points, 9 steps) on 16 vCPUs (Intel Xeon).", "r²SCAN+D4 single point with band energies, 3 runs (42 atoms, 36 k-points): from 12 s (bands at 9 k-points) to 33 s (bands at 29 k-points) on 16 vCPUs (Intel Xeon), summing to 60 s.", "Together these used 35 vCPU-minutes."]}}